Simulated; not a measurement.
{"formula": "KMnF3", "space_group": "Pnma", "property": "effective masses", "method": {"name": "r²SCAN+U without spin–orbit coupling or phonons, as the bare bands' conductivity masses, averaged over each edge's carriers at 300 K", "program": "The DFT code and BoltzTraP2 26.3.1"}, "notes": ["A carrier's mass is the harmonic mean over directions.", "The distance to the next band is the least at one k-point, among the states within 0.1 eV of the edge.", "The moments are held in their order, which a real crystal may have lost at 300 K. Another order, even of nearly the same energy, can halve or double a heavy mass.", "These masses can depend strongly on the U, and with the same U two codes differed by a quarter in one of our tests. Real carriers in such a crystal may hop as small polarons, which are left out.", "Coordinates of k are in the reciprocal axes of the conventional cell.", "The remaining notes are on the crystal's structure and ground state.", "In our tests on five chlorides and bromides, the gap in r²SCAN with a U was up to 1.5 eV too narrow. We have tested no fluoride, whose gap may be several eV too narrow.", "r²SCAN+U can choose the wrong magnetic order, or give one to a crystal that really has none."], "caution": "Some of these results are doubtful; see the notes after them.", "structure": {"cell": {"a": 5.906, "b": 8.368, "c": 5.929}, "sites": [["K", "4c", 0.0136, 0.25, 0.4979], ["Mn", "4a", 0, 0, 0], ["F", "4c", 0.4954, 0.25, 0.5436], ["F", "8d", 0.2277, 0.5224, 0.7277]], "relaxed_in": "r²SCAN+U (U = 1.7 eV on Mn)", "starting_structure": "a calculated one from the Materials Project"}, "values": {"electron_mass_mₑ": 0.53, "electron_density_of_states_mass_mₑ": 0.52, "effective_density_of_conduction_states_at_300_K_per_cm3": 9.5e+18, "conduction_bottom_at": "Γ", "distance_to_the_next_conduction_band_of_its_spin_eV": 1.48, "hole_mass_mₑ": 12, "hole_masses_by_direction_mₑ": {"along b": 12, "along a": 12, "along c": 13}, "hole_density_of_states_mass_mₑ": 31, "effective_density_of_valence_states_at_300_K_per_cm3": 4.3e+21, "valence_top_at": "zone-boundary point k = (0, 0.5, 0.5)", "distance_to_the_next_valence_band_of_its_spin_eV": 0.0}, "ground_state": {"method": "r²SCAN+U", "program": "dft", "energy_above_hull_meV_per_atom": 0, "magnetic_order": "antiferromagnetic"}, "notes_on_the_results": {"notes": ["Two bands of one spin meet at the valence top, to within 5 meV."], "on_the_method": {"known_error": "We have no test on magnets or on bands as narrow as its holes', whose masses depend strongly on the functional and the U, and whose real carriers often hop as small polarons."}}, "run_times": {"this_property": ["r²SCAN+U single point with band energies, 5 runs (20 atoms, 150 k-points, spin-polarised): from 25 s (bands at 63 k-points) to 57 s (bands at 320 k-points) on 16 vCPUs (AMD EPYC), summing to 3.5 min.", "BoltzTraP2, band interpolation and Boltzmann transport (20 atoms, 10 bands, 576 irreducible k-points): 6 s on 4 vCPUs (AMD EPYC).", "Together these used 56 vCPU-minutes."]}}